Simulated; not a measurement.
{"formula": "La2NiMnO6", "space_group": "C2/m", "property": "refractive index and optical absorption", "method": {"name": "r²SCAN+U by independent particles, moved to HSE06's gap, without excitons, local fields, phonons or spin–orbit coupling", "program": "dft", "known_error": "We have no test on magnets, and in our tests on 54 other crystals with direct gaps over 1.2 eV, it missed the refractive index measured below the gap by 3% on average."}, "notes": ["In a magnet one shift for all transitions is crude, and those within an ion's own shell, which colour many such crystals, are missing. r²SCAN+U misplaces the f levels of La, so the transitions from or to them are unreliable.", "The onsets share the error of HSE06's gap. In our tests on 44 magnetic insulators of 3d metals, HSE06 missed the measured gap, mostly an edge of absorption, by 0.7 eV on average, and was usually too wide.", "Coordinates of k are in the reciprocal axes of the conventional cell.", "The remaining notes are on the crystal's structure and ground state.", "In our tests on oxides, the gap in r²SCAN with a U missed measured ones by 0.5 eV on average, and was about as often too wide as too narrow.", "r²SCAN+U can choose the wrong magnetic order, or give one to a crystal that really has none."], "structure": {"cell": {"a": 9.476, "b": 5.45, "c": 5.533, "beta": 125.46}, "sites": [["La", "4i", 0.2501, 0, 0.745], ["Ni", "2a", 0, 0, 0], ["Mn", "2d", 0, 0.5, 0.5], ["O", "4i", 0.2585, 0, 0.1876], ["O", "8j", 0.0386, 0.2564, 0.298]], "relaxed_in": "r²SCAN+U (U = 2.4 eV on Ni and 1.7 eV on Mn)", "starting_structure": "a calculated one from the Open Quantum Materials Database"}, "values": {"refractive_index_at_long_wavelengths": 2.38, "electronic_permittivity": 5.68, "refractive_index_at_589_nm": 2.53, "refractive_index_at_589_nm_by_polarisation": {"nearly perpendicular to the bc plane": 2.5, "along b": 2.52, "at 5° from c": 2.56}, "birefringence_at_long_wavelengths": 0.049, "birefringence_at_589_nm": 0.058, "abbe_number": 11, "onset_of_direct_absorption_at_1_per_μm_eV": 3.35, "onset_above_band_gap_eV": 0.73, "onset_of_direct_absorption_at_10_per_μm_eV": 3.39, "direct_absorption_at_589_nm_per_μm": 0, "efficiency_of_an_ideal_solar_cell_0.5_μm_thick_by_direct_absorption_percent": 1.5}, "ground_state": {"method": "r²SCAN+U", "program": "dft", "energy_above_hull_meV_per_atom": 0, "magnetic_order": "ferromagnetic"}, "notes_on_the_results": {"notes": ["Every transition is moved up by 0.98 eV, which makes the least direct gap 3.35 eV, as in HSE06. The band gap in HSE06 is 2.62 eV, and without phonons nothing is absorbed between the two.", "The transition across r²SCAN+U's least direct gap, at the zone-boundary point k = (0, 0, 0.5), is allowed: its Kane energy 2|p|²/m is 2.08 eV, as a mean over polarisations. That is summed over the 2 transitions within about 0.03 eV of the lowest.", "The polarisations' onsets lie close together: their spread, from where one reaches 1 per μm to where all do, is 0.01 eV.", "Up to 10 eV, the mean ε₂, smoothed by 0.1 eV, has peaks of 7.8 at 3.5 eV and 4.6 at 7.2 eV.", "Sunlight (AM1.5G) offers 4.8 mA/cm² above the band gap of 2.62 eV, of which a film 500 nm thick on a mirror, with no reflection at its front, absorbs 0.7 by direct transitions. With only the radiative loss of a perfect absorber with that gap, a film's efficiency would be 1.5%. With so indirect a gap a real film also absorbs with a phonon's help, as silicon does, and could be far more efficient."]}, "run_times": {"this_property": ["HSE06 single point with band energies (10 atoms, 4×4×4 k-mesh, bands at 3 k-points, spin-polarised): 49 s on 16 vCPUs (Intel Xeon).", "r²SCAN+U single point with independent-particle optics (10 atoms, 384 k-points, 110 bands, k·p interpolation between the k-points, spin-polarised): 90 s on 16 vCPUs (Intel Xeon).", "r²SCAN+U single point with independent-particle optics (10 atoms, 384 k-points, 1 k-point for the optics, 49 empty bands, spin-polarised): 49 s on 16 vCPUs (Intel Xeon).", "Together these used 50 vCPU-minutes."]}}